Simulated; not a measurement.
{"subject": "Diffusion of one Y adatom on bare TiN(111), ending in Ti", "series": ["Adatoms on bare TiN(111), ending in Ti, in which the adatom changes", "Y adatoms on bare faces of compounds and semiconductors, in which the substrate changes"], "substrate": "The cell has Ti₄₈N₃₆O₁₂ and one adatom, in 10.35 × 10.35 Å at 120°, and is 23.7 Å high. The slab was cut from the bulk crystal, with 7 atomic layers, of which 4 are Ti. The lowest 3 are held at the bulk's places. A held layer of O covers its back. Its lattice constants are r²SCAN+rVV10's. This slab's lowest state is magnetic in r²SCAN+rVV10, and more weakly so in RPBE, which wasn't checked against a measurement. In rev-vdW-DF2 the slab's moments of over 0.3 μB are all parallel. The clean slab was relaxed in each semilocal method, also from one random shake, which found nothing lower by over 0.02 eV.", "method": {"rev-vdW-DF2": "Plane-wave PAW in the DFT code, with a cutoff of 510 eV (the middle of a smooth one), 3 × 3 k-points centred on Γ, Gaussian smearing of 0.15 eV extrapolated to zero, and a dipole correction. Spin is collinear, with a free moment. Each site and saddle is converged to 0.03 eV/Å on DFT's own forces, and each saddle's DFT curvature along its path is negative or nearly zero, unless a doubt says otherwise. Forces had an SCF tolerance of 1e-6 eV an atom, which is looser than the default. Each energy had the default, and the program's search for lower electronic states. In a magnetic slab that search keeps the order of the slab's moments.", "r²SCAN+rVV10": "Converged in the same way in the same cell, with a cutoff of 570 eV. Its points began at rev-vdW-DF2's, and it had no search of its own for other sites or paths.", "RPBE": "Converged in the same way in the same cell, with a cutoff of 510 eV. Its points began at rev-vdW-DF2's, and it had no search of its own for other sites or paths.", "search": "The learned potential PET-MAD-S v1.6.0, corrected to this case's 63 rev-vdW-DF2 points, proposed the structures. From 6 unlike places it found 1 site and traced 2 paths between sites. Exchange with the surface's atoms isn't covered. Every energy here is DFT's, but which sites a saddle joins, and the stability of each point in other directions, rest on that corrected potential.", "left_out": "The energies have no zero-point or thermal part, and no spin–orbit coupling. The cell is neutral, and the surface has no defects but those named."}, "known_errors": ["Against 87 measured barriers on flat faces, mostly of metals, r²SCAN+rVV10's median error is 26% (0.08 eV), more often too high than too low, which misses our mark of 20%. Between cases that share an adatom or a substrate and differ by over 0.1 eV, it has the right order in 169 of 186 pairs, with a mean error of 47% of the mean difference. The measurements have errors too, and those of different laboratories sometimes differ severalfold. Only 9 of them aren't on metals (Ge(001), Si(001), TiO2(110), graphene), and there the median error is 31% (0.09 eV), or 26% in PBEsol.", "Against 26 measured adsorption energies of metal atoms, nearly all on metals, r²SCAN+rVV10's median error is 26% (0.53 eV; always guessing the measured median gives 15%), and it binds too strongly in 21. That misses our mark of 10%.", "A harder search from other starts, begun on another potential, was made for 19 random cases of this sort (4 slower ones, on the less symmetric faces above all, had not ended, and may do worse). It changed 1 of 18 barriers by over 0.03 eV (+0.12 eV), and 3 more had a value in only one of the searches. Rearranged structures are only met by chance, and it met one over 0.1 eV below the usual search's lowest in 4 of those cases. In one its lowest site was 0.1 eV (3%) lower.", "Thicker or wider slabs of this sort weren't tried with an adatom."], "meanings": "An adsorption energy is from the clean slab and the free atom, and is negative where the atom binds. A barrier for hopping is the highest saddle on the lowest route that was found from the adatom's lowest site to a copy of it, less that site's energy. A structure counts as rearranged, and not as a site, if an atom of the slab has left its place, or if the adatom lies over 2 Å below where it would touch the slab from above (by covalent radii).", "doubts": ["Some of these results are doubtful; see the notes after them."], "energies_eV": {"barrier for hopping, in the easiest direction": {"rev-vdW-DF2": 0.06, "r²SCAN+rVV10": 0.076, "RPBE": 0.062}, "adsorption energy": {"rev-vdW-DF2": -4.58, "r²SCAN+rVV10": -4.721, "RPBE": -4.101}}, "agreement_between_methods": ["The barrier for hopping spans 0.016 eV among these 3 methods, or 24% of their mean size.", "The adsorption energy spans 0.620 eV among these 3 methods, or 14% of their mean size.", "They agree on the sign of each energy that more than one of them gives."], "rates_per_second": {"about": "At 25, 100, 250 and 400 °C, for crossing one copy of that saddle from the site that its barrier counts from, by transition-state theory with no tunnelling or recrossing. Every method takes rev-vdW-DF2's prefactors, which treat the adatom alone, on a held slab, as a quantum harmonic oscillator. The prefactors haven't been checked against measurements, and an error of 0.1 eV in a barrier changes a rate 49-fold at 25 °C and 5.6-fold at 400 °C.", "hopping, in the easiest direction": {"prefactor": "9.8e11, 9.8e11, 9.8e11, 9.8e11 (from vibrations of 0.9, 1.0 and 4.6 THz at the site, and 0.9 and 4.6 THz across the saddle)", "note": "The barrier is under 3 kT from 25 °C in rev-vdW-DF2, r²SCAN+rVV10 and RPBE. The motion is then no longer by separate hops, and the rate is only a scale.", "rev-vdW-DF2": "9.5e10, 1.5e11, 2.6e11, 3.5e11", "r²SCAN+rVV10": "5.1e10, 9.2e10, 1.8e11, 2.6e11", "RPBE": "8.8e10, 1.4e11, 2.5e11, 3.4e11", "fastest_over_slowest": "1.9, 1.6, 1.4, 1.3"}}, "routes_in_rev-vdW-DF2": {"barrier for hopping, in the easiest direction": "Routes of this height span the whole plane. On the corrected potential one of them has 2 moves, of 0.5 and 2.5 Å, and advances by (2.6, 1.5) Å."}, "sites_and_saddles_in_rev-vdW-DF2": {"lowest site": {"nearest_neighbours_A": "1 Ti at 2.97, 2 Ti at 2.98", "height_over_the_clean_slab's_outermost_atom_A": 2.4, "most_displaced_atom_of_the_slab": "Ti, by 0.06 Å", "adatom's_Bader_charge_e": 0.41, "adatom's_Hirshfeld_moment_muB_along_the_top_layer's": -0.05, "change_in_the_work_function_eV": -1.2, "atoms_around_the_adatom_A": "Y 0.00 0.00 0.00; Ti -1.69 0.01 -2.45; Ti 0.86 -1.46 -2.45; Ti 0.86 1.48 -2.44; N -0.86 -1.49 -3.56; N -0.86 1.50 -3.56; N 1.74 0.01 -3.56; Ti -1.69 -2.93 -2.37; Ti -1.69 2.95 -2.37; Ti 3.40 0.01 -2.37"}, "saddle of the hop": {"energy_over_the_lowest_site_eV": 0.06, "nearest_neighbours_A": "1 Ti at 2.80, 1 Ti at 3.12, 1 Ti at 3.13", "height_over_the_clean_slab's_outermost_atom_A": 2.41, "most_displaced_atom_of_the_slab": "Ti, by 0.10 Å", "adatom's_Bader_charge_e": 0.54, "adatom's_Hirshfeld_moment_muB_along_the_top_layer's": -0.07, "change_in_the_work_function_eV": -1.23, "adatom's_rough_share_of_the_motion_along_the_path": 0.98, "atoms_around_the_adatom_A": "Y 0.00 0.00 0.00; Ti -0.61 1.08 -2.51; Ti -0.60 -1.85 -2.44; Ti 1.92 -0.40 -2.44; N 0.25 -0.41 -3.61; Ti -3.16 -0.39 -2.38; Ti 1.94 2.55 -2.38"}}, "clean_surface": {"work_function_eV": {"rev-vdW-DF2": 4.71, "r²SCAN+rVV10": 4.57, "RPBE": 4.34}, "top_layer's_d_band_centre_from_the_Fermi_level_eV": {"rev-vdW-DF2": {"Ti": 1.06}}, "largest_Hirshfeld_moment_of_an_atom_muB": {"rev-vdW-DF2": 0.62, "r²SCAN+rVV10": 0.79, "RPBE": 0.7}}, "free_atom": {"moment_muB": {"rev-vdW-DF2": 1.0, "r²SCAN+rVV10": 1.0, "RPBE": 1.0}}, "notes_on_the_results": {"doubts": ["For the saddle of the hop, the program warned in rev-vdW-DF2 that it couldn't confirm the electronic state as the lowest.", "For the lowest site and saddle of the hop, the program warned in r²SCAN+rVV10 that it couldn't confirm the electronic state as the lowest.", "For the lowest site, the program warned in RPBE that it couldn't confirm the electronic state as the lowest."]}, "run_times": ["r²SCAN+rVV10 relaxation of a clean slab (96 atoms): 1,383 s on 16 vCPUs (AMD EPYC).", "rev-vdW-DF2 relaxation of a clean slab, 2 runs (96 atoms): 55 to 459 s each on 16 vCPUs (AMD EPYC).", "search for sites and paths on the learned potential PET-MAD-S v1.6.0 (97 atoms): 86 s on 8 vCPUs (Intel Xeon).", "rev-vdW-DF2 single points that steer the search in the DFT code, 3 runs (97 atoms): 28 to 32 s each on one H100.", "search for sites and paths on the learned potential PET-MAD-S v1.6.0, corrected to the DFT points so far, 3 runs (97 atoms): 142 to 252 s each on 8 vCPUs (AMD EPYC, Intel Xeon).", "rev-vdW-DF2 points that settle a minimum, and its search for lower states, in the DFT code (97 atoms): 238 s on one H100.", "rev-vdW-DF2 points that settle a saddle, and its search for lower states, in the DFT code, 4 runs (97 atoms): 159 to 214 s each on one H100.", "rev-vdW-DF2 single point of a clean slab, with the search for lower states, in the DFT code (96 atoms): 538 s on 16 vCPUs (AMD EPYC).", "rev-vdW-DF2 states of a free atom in the DFT code (1 atoms): 54 s on 8 vCPUs (AMD EPYC 9755).", "rev-vdW-DF2 single points for the adatom's vibrations in the DFT code, 2 runs (97 atoms): 41 to 46 s each on one H100.", "r²SCAN+rVV10 single point of a clean slab, with the search for lower states, in the DFT code (96 atoms): 1,180 s on 16 vCPUs (AMD EPYC).", "r²SCAN+rVV10 states of a free atom in the DFT code (1 atoms): 90 s on 8 vCPUs (AMD EPYC).", "r²SCAN+rVV10 points that settle a minimum, and its search for lower states, in the DFT code (97 atoms): 176 s on one H100.", "r²SCAN+rVV10 points that settle a saddle, and its search for lower states, in the DFT code, 2 runs (97 atoms): 152 to 191 s each on one H100.", "RPBE relaxation of a clean slab, 2 runs (96 atoms): 45 to 466 s each on 16 vCPUs (AMD EPYC).", "RPBE single point of a clean slab, with the search for lower states, in the DFT code (96 atoms): 516 s on 16 vCPUs (AMD EPYC).", "RPBE states of a free atom in the DFT code (1 atoms): 54 s on 8 vCPUs (Intel Xeon).", "RPBE points that settle a minimum, and its search for lower states, in the DFT code (97 atoms): 98 s on one H100.", "RPBE points that settle a saddle, and its search for lower states, in the DFT code, 2 runs (97 atoms): 88 to 91 s each on one H100."]}